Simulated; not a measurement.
{"material": "amorphous SiO₂/largely crystalline HfO₂ with an oxide layer of Tl, at 3.6×10¹⁴ cations/cm²", "family": "thinner and thicker dipole layers between amorphous silica and largely crystalline hafnia", "design": {"dopant": "Tl", "codopant": null, "share": 50, "cations": 4}, "added_cations_1e14_per_cm2": {"Tl": 3.63}, "method": "Learned potentials made this structure. NEP89 quenched the two films, and PET-MAD relaxed them, and then, with every mass set to 25 u, melted the middle of the stack at 5000 K, held it at 3200 K for 4.5 ps, cooled it to 1400 K in 9 ps and then to 100 K, and relaxed it. r²SCAN at 500 eV (PAW, Γ point, dipole correction) then relaxed it for up to 12 steps, towards 0.12 eV/Å. Atoms tagged 0 stayed where the potentials put them, and those tagged 2 moved as one body. The undoped stacks' and crystalline oxides' values were calculated beforehand in the DFT code, with the same PAW files. A threshold shift is the vacuum step of a blank, which is the same stack with a layer of HfO₂, less this stack's. The blank's layer has as many cations as this one. What HSE06 adds to the blank is taken from a blank with eight. No cell was tested for whether bonds still join the silica to the hafnia.", "check_against_measurements": "At this dose the method failed its check. With La, Al and Y, mean shifts from the blank were 0.165 V off, where predicting no shift gives 0.166, though the three came out in the measured order. From the stack with no layer, which wasn't the check's zero, they were 0.05 V off. The measured values were interpolated or scaled from other doses, and the other elements and quantities are unchecked at this one. No measured shift was compared for Tl.", "limits": "There is no silicon channel, gate metal or fixed charge, and the layer was put at the interface by hand. The potentials have no explicit long-range electrostatics. PET-MAD's energies favour large dipoles more than r²SCAN's do, so it probably exaggerates differences between layers. The slab's free faces can set its gap. The melt's height is fixed by an assumed volume for each oxide, which the added thickness mostly repeats.", "note": "This is one small glass. Its step scatters from glass to glass by 0.6 to 1.2 V, depending on the layer, so only the mean of many is a prediction. A state's shares are as the DFT code divides it among the atoms, and another division would give other shares.", "zero_of_the_shifts": "The blank only adds HfO₂ to HfO₂, which should shift nothing, yet its vacuum step lies 0.21 ± 0.05 V from that of the stack with no layer, for an unknown cause. So the zero of these shifts is unsure by about that much, and those from the blank were mostly more negative than the measured ones.", "threshold_shift_of_all_cells_V": {"mean": -0.675, "standard_error": 0.078, "cells": 127, "mean_from_the_stack_with_no_layer": -0.463}, "r2SCAN": {"vacuum_step_hafnia_less_silica_eV": 0.005, "slab_gap_eV": 3.85, "highest_filled_state_shares": {"Si": 0.01, "O": 0.63, "Hf": 0.03, "Tl": 0.33}, "lowest_empty_state_shares": {"Si": 0.35, "O": 0.6, "Hf": 0.01, "Tl": 0.03}, "threshold_shift_V": -1.339, "largest_force_left_eV_per_angstrom": 0.364, "dopants": {"Tl": {"effective_coordination_number": 5.04, "oxygen_bond_angstrom": 2.754, "share_of_its_oxygens_on_Si": 0.58, "share_of_its_oxygens_on_Hf": 0.58}}, "Si_O_Si_bridges": 45, "oxygens_on_one_Si": 6, "O_O_bonds": 0}, "structure_from_the_learned_potentials": {"cell_angstrom": [10.5, 10.5, 28.0], "elements": "Si O O Si Si O O O O Si O O O Si O Si O Si O O O O Si O Si Si Si Si O O Si O O O Si Si Si Si O O O O Si O O O Si O O O O O O O O Si O O O O O O O O O Si O Si O Si O Si O O O Hf O O Hf O Hf Hf Hf O O Hf Hf O Hf O O O Hf O Hf O O O O O Hf Hf O O Hf O Hf O O O O O O Hf Hf O O Hf O O O O O Hf O Hf O O O Hf O Hf O O O Hf Hf O O Hf O O O O O Tl O Tl Tl Tl", "tags": "011110101110101011011100011100110011010010000101001111111101111000100001212211212121211222211211112122212211112111122122121122222212211212112121111111", "positions_angstrom": [[6.169, 8.598, 8.502], [0.235, 0.265, 11.545], [9.665, 3.158, 9.86], [9.452, 10.097, 10.882], [7.944, 6.502, 12.023], [3.147, 6.063, 6.743], [2.305, 7.625, 14.131], [7.966, 6.501, 6.0], [5.551, 8.195, 9.957], [8.107, 9.098, 13.462], [9.734, 2.969, 14.78], [3.481, 0.656, 8.163], [8.042, 7.066, 10.54], [1.668, 5.991, 7.433], [4.177, 8.105, 12.209], [1.436, 3.488, 6.134], [2.298, 9.746, 12.73], [1.556, 0.6, 12.362], [7.749, 8.847, 8.693], [1.722, 3.88, 14.201], [4.954, 1.226, 10.191], [1.748, 7.432, 11.45], [9.06, 3.06, 6.48], [9.16, 4.525, 7.124], [2.323, 1.757, 8.35], [9.76, 4.247, 11.098], [3.748, 4.893, 11.602], [1.476, 6.196, 10.438], [2.502, 4.258, 5.121], [5.231, 5.897, 5.343], [8.795, 7.85, 9.387], [8.471, 4.951, 11.912], [0.892, 1.212, 8.872], [1.892, 6.64, 8.913], [5.204, 7.299, 11.255], [0.482, 2.969, 13.751], [6.396, 6.218, 6.487], [2.592, 8.143, 12.674], [6.425, 4.864, 7.424], [9.197, 1.808, 7.513], [6.348, 6.709, 12.277], [5.918, 7.503, 7.342], [6.14, 3.351, 6.847], [2.119, 2.193, 6.798], [5.834, 2.175, 7.917], [2.99, 2.818, 9.372], [3.899, 4.96, 5.77], [4.556, 5.937, 10.686], [10.445, 3.09, 5.539], [4.702, 3.563, 6.098], [2.934, 5.382, 15.81], [2.62, 1.48, 11.541], [10.47, 5.608, 10.53], [0.032, 3.458, 12.275], [2.282, 4.886, 10.948], [3.754, 2.218, 10.688], [4.399, 3.421, 11.528], [8.934, 0.668, 9.795], [7.493, 2.953, 5.965], [3.628, 5.38, 13.137], [8.636, 7.505, 13.144], [9.938, 8.759, 10.077], [1.066, 1.44, 13.659], [9.209, 6.753, 8.331], [0.376, 6.528, 6.512], [5.028, 0.92, 8.581], [8.288, 9.793, 11.963], [9.854, 1.72, 8.995], [5.696, 10.062, 8.081], [9.309, 6.097, 6.882], [1.32, 4.409, 7.494], [3.191, 4.531, 14.474], [7.403, 10.065, 21.061], [0.17, 8.61, 17.149], [2.15, 2.329, 22.827], [5.654, 3.701, 21.352], [9.186, 8.41, 19.246], [6.614, 9.086, 14.006], [3.905, 6.284, 22.455], [2.138, 8.668, 19.247], [2.153, 3.699, 21.354], [5.733, 9.913, 17.34], [9.153, 8.951, 21.354], [7.483, 3.174, 16.954], [5.656, 5.139, 22.878], [7.316, 2.075, 18.779], [0.61, 7.452, 18.699], [7.402, 7.539, 20.87], [0.405, 6.286, 22.455], [0.4, 7.538, 20.87], [9.153, 7.58, 22.828], [5.65, 8.822, 19.24], [9.087, 9.772, 17.688], [5.655, 10.389, 22.877], [2.156, 4.588, 17.521], [10.124, 0.873, 16.829], [8.22, 5.913, 17.839], [9.104, 3.416, 19.104], [2.15, 7.579, 22.83], [9.115, 0.752, 19.121], [2.152, 8.95, 21.356], [7.405, 6.286, 22.454], [3.898, 7.538, 20.871], [4.86, 0.808, 16.118], [0.404, 1.036, 22.452], [0.403, 10.063, 21.064], [0.426, 1.832, 18.649], [5.741, 3.293, 19.287], [2.196, 0.976, 18.504], [0.306, 5.726, 17.561], [0.4, 2.287, 20.868], [4.412, 3.483, 14.589], [2.205, 3.464, 19.267], [9.23, 4.36, 17.358], [7.15, 7.236, 18.778], [9.153, 10.389, 22.878], [3.897, 2.287, 20.868], [5.569, 2.603, 15.891], [0.405, 4.815, 21.065], [2.154, 10.388, 22.878], [3.893, 3.266, 17.219], [5.651, 2.33, 22.823], [5.566, 0.886, 18.709], [3.94, 7.598, 18.728], [2.156, 5.138, 22.879], [3.904, 1.036, 22.453], [9.151, 2.33, 22.824], [3.904, 4.814, 21.064], [5.651, 7.58, 22.826], [9.154, 3.701, 21.352], [2.451, 6.241, 18.598], [7.404, 1.037, 22.451], [3.903, 10.063, 21.064], [7.36, 8.606, 17.269], [0.566, 3.282, 17.239], [5.653, 8.951, 21.353], [3.859, 2.103, 18.816], [7.399, 2.29, 20.867], [7.525, 0.602, 16.992], [8.658, 1.32, 15.347], [9.155, 5.139, 22.878], [5.448, 6.316, 18.511], [7.404, 4.816, 21.062], [4.221, 8.639, 17.023], [6.938, 1.941, 14.587], [5.378, 7.082, 15.002], [9.013, 10.027, 14.475], [2.114, 10.037, 15.942], [5.231, 0.386, 13.217], [0.277, 6.743, 14.925]]}, "structure_after_r2SCAN": {"cell_angstrom": [10.5, 10.5, 28.0], "elements": "Si O O Si Si O O O O Si O O O Si O Si O Si O O O O Si O Si Si Si Si O O Si O O O Si Si Si Si O O O O Si O O O Si O O O O O O O O Si O O O O O O O O O Si O Si O Si O Si O O O Hf O O Hf O Hf Hf Hf O O Hf Hf O Hf O O O Hf O Hf O O O O O Hf Hf O O Hf O Hf O O O O O O Hf Hf O O Hf O O O O O Hf O Hf O O O Hf O Hf O O O Hf Hf O O Hf O O O O O Tl O Tl Tl Tl", "tags": "011110101110101011011100011100110011010010000101001111111101111000100001212211212121211222211211112122212211112111122122121122222212211212112121111111", "positions_angstrom": [[6.169, 8.598, 8.502], [0.486, 0.129, 11.441], [9.749, 3.125, 9.916], [9.596, 10.051, 10.918], [8.144, 6.445, 12.021], [3.147, 6.063, 6.743], [2.547, 7.284, 14.012], [7.966, 6.501, 6.0], [5.635, 8.213, 9.973], [8.655, 8.886, 13.631], [10.564, 3.1, 15.003], [3.481, 0.656, 8.163], [8.17, 7.015, 10.538], [1.668, 5.991, 7.433], [4.299, 8.0, 12.129], [1.436, 3.488, 6.134], [2.439, 9.62, 12.875], [1.695, 0.434, 12.412], [7.749, 8.847, 8.693], [2.559, 3.418, 13.812], [4.963, 1.109, 10.189], [1.816, 7.507, 11.399], [9.06, 3.06, 6.48], [9.16, 4.525, 7.124], [2.323, 1.757, 8.35], [9.939, 4.192, 11.159], [4.122, 4.848, 11.522], [1.63, 6.205, 10.468], [2.502, 4.258, 5.121], [5.231, 5.897, 5.343], [8.818, 7.865, 9.371], [8.611, 4.872, 11.902], [0.892, 1.212, 8.872], [1.892, 6.64, 8.913], [5.421, 7.258, 11.255], [1.03, 2.956, 13.701], [6.396, 6.218, 6.487], [2.748, 8.027, 12.654], [6.425, 4.864, 7.424], [9.197, 1.808, 7.513], [6.582, 6.83, 12.337], [5.918, 7.503, 7.342], [6.14, 3.351, 6.847], [2.119, 2.193, 6.798], [5.834, 2.175, 7.917], [2.954, 2.748, 9.46], [3.899, 4.96, 5.77], [4.984, 5.844, 10.604], [10.445, 3.09, 5.539], [4.702, 3.563, 6.098], [3.823, 4.833, 15.617], [2.785, 1.402, 11.722], [10.674, 5.518, 10.577], [0.311, 3.494, 12.346], [2.604, 5.037, 11.029], [3.799, 2.117, 10.718], [4.601, 3.327, 11.363], [9.008, 0.66, 9.888], [7.493, 2.953, 5.965], [4.353, 5.152, 13.085], [8.982, 7.313, 13.123], [9.988, 8.756, 10.011], [1.026, 1.299, 13.641], [9.209, 6.753, 8.331], [0.376, 6.528, 6.512], [5.028, 0.92, 8.581], [8.567, 9.681, 12.129], [9.854, 1.72, 8.995], [5.696, 10.062, 8.081], [9.309, 6.097, 6.882], [1.32, 4.409, 7.494], [4.03, 4.051, 14.249], [8.686, 9.336, 20.792], [1.435, 8.05, 16.869], [3.432, 1.6, 22.558], [6.936, 2.971, 21.082], [10.438, 7.746, 18.943], [7.314, 8.936, 14.537], [5.188, 5.555, 22.185], [3.411, 8.071, 18.977], [3.436, 2.97, 21.085], [6.982, 9.334, 16.989], [10.435, 8.222, 21.085], [8.644, 2.525, 16.724], [6.938, 4.41, 22.609], [8.557, 1.385, 18.53], [1.858, 6.872, 18.459], [8.684, 6.81, 20.601], [1.688, 5.557, 22.185], [1.683, 6.809, 20.601], [10.436, 6.851, 22.558], [6.913, 8.141, 18.952], [10.335, 9.196, 17.385], [6.937, 9.66, 22.608], [3.363, 4.0, 17.4], [11.288, 0.394, 16.537], [9.372, 5.282, 17.482], [10.358, 2.712, 18.828], [3.433, 6.85, 22.56], [10.438, 0.045, 18.871], [3.435, 8.221, 21.086], [8.687, 5.556, 22.184], [5.18, 6.809, 20.602], [6.004, 0.574, 16.241], [1.686, 0.307, 22.183], [1.686, 9.334, 20.795], [1.699, 1.226, 18.386], [7.002, 2.603, 18.997], [3.468, 0.353, 18.13], [1.482, 5.14, 17.442], [1.682, 1.558, 20.599], [5.263, 2.995, 14.343], [3.452, 2.731, 19.026], [10.472, 3.761, 17.086], [8.406, 6.622, 18.477], [10.436, 9.66, 22.608], [5.179, 1.558, 20.599], [6.639, 2.313, 15.677], [1.687, 4.086, 20.795], [3.436, 9.659, 22.609], [5.157, 2.919, 17.067], [6.933, 1.601, 22.554], [6.858, 0.136, 18.563], [5.198, 7.008, 18.475], [3.438, 4.408, 22.61], [5.186, 0.307, 22.183], [10.433, 1.601, 22.554], [5.186, 4.085, 20.795], [6.933, 6.851, 22.556], [10.436, 2.972, 21.083], [3.689, 5.648, 18.442], [8.686, 0.308, 22.181], [5.185, 9.334, 20.795], [8.62, 8.008, 16.99], [1.84, 2.704, 17.005], [6.935, 8.222, 21.084], [5.182, 1.44, 18.47], [8.681, 1.561, 20.598], [8.751, 0.022, 16.786], [9.722, 1.003, 15.226], [10.437, 4.41, 22.608], [6.678, 5.746, 18.027], [8.687, 4.087, 20.793], [5.428, 8.074, 16.733], [7.971, 1.506, 14.38], [6.502, 6.292, 15.217], [9.882, 9.587, 14.428], [3.285, 9.53, 15.766], [5.891, 0.078, 13.194], [0.694, 6.38, 14.938]]}, "run_times": ["melt and quench of 2 cells with the learned potential PET-MAD, 64 runs (150 atoms): 1,851 to 4,333 s each on 4 vCPUs (AMD EPYC, Intel Xeon).", "r²SCAN relaxation, 127 runs (150 atoms): 107 to 1,980 s each on 16 vCPUs (AMD EPYC, Intel Xeon).", "HSE06 single point, 4 runs (150 atoms): 478 to 861 s each on 16 vCPUs (AMD EPYC, Intel Xeon)."]}